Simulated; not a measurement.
{"formula": "MgTaMoO6", "space_group": "P4_2nm", "property": "effective masses", "method": {"name": "r²SCAN+U without spin–orbit coupling or phonons, as the bare bands' conductivity masses, averaged over each edge's carriers at 300 K", "program": "The DFT code and BoltzTraP2 26.3.1"}, "notes": ["A carrier's mass is the harmonic mean over directions.", "The distance to the next band is the least at one k-point, among the states within 0.1 eV of the edge.", "A density-of-states mass is that of one band with both spins which would hold as many carriers.", "Spin–orbit coupling on its heavy atoms can change the masses markedly.", "The moments are held in their order, which a real crystal may have lost at 300 K. Another order, even of nearly the same energy, can halve or double a heavy mass.", "These masses can depend strongly on the U, and with the same U two codes differed by a quarter in one of our tests. Real carriers in such a crystal may hop as small polarons, which are left out.", "Coordinates of k are in the reciprocal axes of the conventional cell.", "The remaining notes are on the crystal's structure and ground state.", "The gap in r²SCAN+U may be too narrow, but a U on Mo or W can also open a gap in a crystal that is really a metal.", "r²SCAN+U can choose the wrong magnetic order, or give one to a crystal that really has none.", "A U can give moments to a compound with one d electron that really has none, as it does the metal SrVO₃, and VO₂, whose ions really pair."], "caution": "Some of these results are doubtful; see the notes after them.", "values": {"electron_mass_mₑ": 2.3, "electron_masses_by_direction_mₑ": {"in the ab plane": 3.0, "along c": 1.6}, "electron_density_of_states_mass_mₑ": 3.3, "effective_density_of_conduction_states_at_300_K_per_cm3": 1.5e+20, "conduction_bottom_at": "near k = (0.29, 0, 0)", "distance_to_the_next_conduction_band_of_its_spin_eV": 0.16, "distance_to_the_conduction_bottom_of_the_other_spin_eV": 0.53, "hole_mass_mₑ": 4.9, "hole_masses_by_direction_mₑ": {"in the ab plane": 11, "along c": 2.3}, "hole_density_of_states_mass_mₑ": 6.3, "effective_density_of_valence_states_at_300_K_per_cm3": 3.9e+20, "valence_top_at": "near k = (0.39, 0.39, 0.5)", "distance_to_the_next_valence_band_of_its_spin_eV": 0.1, "distance_to_the_valence_top_of_the_other_spin_eV": 0.75}, "structure": {"cell": {"a": 4.656, "c": 9.31}, "sites": [["Mg", "2a", 0, 0, 0], ["Ta", "2a", 0, 0, 0.3402], ["Mo", "2a", 0, 0, 0.6684], ["O", "4c", 0.1922, 0.1922, 0.4992], ["O", "4c", 0.2029, 0.2029, 0.8272], ["O", "4c", 0.2103, 0.2103, 0.1762]], "relaxed_in": "r²SCAN+U (U = 2.7 eV on Mo)", "starting_structure": "a calculated one from the Alexandria database"}, "ground_state": {"method": "r²SCAN+U", "program": "dft", "energy_above_hull_meV_per_atom": 43, "magnetic_order": "ferromagnetic", "kind_of_order_is_decided_in_this_method": false}, "notes_on_the_results": {"notes": ["HSE06 puts the valence top at A, so the holes' masses may differ from these.", "The remaining notes are on the crystal's structure and ground state.", "The magnetic order is undecided, since the lowest states are too close to rank with confidence.", "The gap depends on the order: in r²SCAN+U and on the same k-points, another state, with opposed spins and no net moment, has a gap that is 0.17 eV wider."], "on_the_method": {"known_error": "We have no test on magnets or on bands as narrow as its holes', whose masses depend strongly on the functional and the U, and whose real carriers often hop as small polarons."}}, "run_times": {"this_property": ["r²SCAN+U single point with band energies, 6 runs (18 atoms, 196 k-points, spin-polarised): from 19 s (bands at 31 k-points) to 64 s (bands at 320 k-points) on 16 vCPUs (AMD EPYC), summing to 4.5 min.", "r²SCAN+U single point with band energies (18 atoms, 196 k-points, bands at 2 k-points, spin-polarised): 43 s on 4 vCPUs (AMD EPYC).", "BoltzTraP2, band interpolation and Boltzmann transport (18 atoms, 6 bands, 509 irreducible k-points): 15 s on 4 vCPUs (Intel Xeon).", "Together these used 75 vCPU-minutes."]}}